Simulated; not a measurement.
{"formula": "Ti2InC", "space_group": "P6_3/mmc", "property": "vacancy", "of": {"defect": "C vacancy", "charge": 0}, "method": {"name": "r²SCAN supercell, relaxed in a fixed cell", "program": "dft", "known_error": "In 25 pure metals the vacancy's energy was 0.3 eV from the measured one on average and up to 1.1 eV off; no alloy or metallic compound was checked, and of magnetic compounds only two oxides, whose O vacancies were 0.3 and 0.9 eV too high."}, "notes": ["It is in a supercell of 72 atoms that repeats every 9.4 Å.", "In the compound the chemical potential of C is at most its element's, and wherever it is lower, the vacancy costs less by as much."], "structure": {"cell": {"a": 3.132, "c": 14.138}, "sites": [["Ti", "4f", "1/3", "2/3", 0.5785], ["In", "2c", "1/3", "2/3", 0.25], ["C", "2a", 0, 0, 0]], "relaxed_in": "r²SCAN", "starting_structure": "a calculated one from the Materials Project"}, "values": {"formation_energy_with_its_atom_put_in_its_element_eV": 3.67, "the_same_with_no_atom_moved_eV": 3.75, "element_as": "graphite (space group P6_3/mmc)", "change_of_net_moment_muB": 0.0}, "ground_state": {"method": "r²SCAN", "program": "dft", "energy_above_hull_meV_per_atom": 0, "magnetic_order": "none"}, "notes_on_the_results": {"notes": ["Relaxing moves the nearest atoms: 6 Ti by 0.04 Å outwards.", "A learned potential (PET-OMat) gave DFT its first guess, and found no other low minimum by pushing the atoms around this vacancy."]}, "run_times": {"this_property": ["The learned potential PET-OMat, relaxations of a supercell with a vacancy (71 atoms, 1 defect position): 40 s on 16 vCPUs (AMD EPYC).", "r²SCAN relaxation in a fixed cell, 2 runs (18 k-points): 22 s (71 atoms, 3 steps) and 23 s (72 atoms, 4 steps) on 16 vCPUs (AMD EPYC).", "r²SCAN single point, 4 runs (71 atoms): from 20 s (18 k-points) to 54 s (18 k-points, spin-polarised) on 16 vCPUs (AMD EPYC), summing to 2.9 min.", "r²SCAN single point, 2 runs (8 atoms): 6 s (162 k-points) and 13 s (1,296 k-points) on 4 vCPUs (AMD EPYC).", "Together these used 70 vCPU-minutes.", "Its runs, timed or not, include those on the perfect crystal, but not any shared ones behind its element's energy."]}}